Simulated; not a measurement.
{"formula": "La2Ni3RhSi4", "space_group": "P-4m2", "property": "orbital make-up of the electronic states", "method": {"name": "r²SCAN, with Löwdin's projections of the states", "program": "our DFT code", "known_error": "In our tests on 61 crystals, our DFT code and VASP agreed within 0.05 eV on a centre and 1 point on a share nine times in ten, but another choice of orbitals often changes a share by 10 to 60% of itself, and typically moves a centre by 0.1 eV, or by 0.3 for an early metal's d and 0.7 for a metal's p."}, "notes": ["Our DFT code projects the states on free atoms' orbitals, made orthogonal by Löwdin's method, and our own script averages over energy, so counts and shares are approximate.", "A shell's centre is the mean energy of the middle 80% of its filled states, over all its element's atoms, and its marks are the means around their 10% and 90% points. Its count includes its share of the bonds, so a formally empty shell has one too.", "Energies are from the Fermi level, and states are counted down to −12 eV, or −17 for La 5d and Si 3p. A shell may have gaps between its marks, so its centre is a mean and needn't be a level. Weight in a distant band can pull a mark far out, and the centre too.", "Densities of states are of both spins, and are converged to about 5%, except beside narrow peaks and in dips. Those at the Fermi level are averaged over about 0.1 eV, so beside a steep edge they take in its tail.", "The rest of the states lies in shells that aren't named, such as most elements' outer s, or in no orbital, as between the atoms. Most metals' empty p shells aren't projected on, so their neighbours' counts and shares take in part of that weight.", "The d shell of La is wide enough to take in part of the neighbours' states, so its weight in the filled states and at the Fermi level can be too high.", "The f shell of La is empty in the free atom, so its count is mixed in from other states, and its weight in the filled states and at the Fermi level depends much on the projection."], "caution": "The crystal's structure or ground state is in some doubt; see the notes after the results.", "values": {"filled_shells": {"La 5d": {"electrons_per_atom": 2.4, "centre_eV": -2.93, "lower_mark_eV": -8.1, "upper_mark_eV": -0.4}, "La 4f": {"electrons_per_atom": 0.2, "centre_eV": -2.07, "lower_mark_eV": -5.4, "upper_mark_eV": -0.3}, "Ni 3d": {"electrons_per_atom": 8.8, "centre_eV": -2.3, "lower_mark_eV": -3.7, "upper_mark_eV": -1.2}, "Rh 4d": {"electrons_per_atom": 8.3, "centre_eV": -3.23, "lower_mark_eV": -5.2, "upper_mark_eV": -1.4}, "Si 3p": {"electrons_per_atom": 2.9, "centre_eV": -3.38, "lower_mark_eV": -7.4, "upper_mark_eV": -0.7}}, "states_at_the_fermi_level_per_eV_per_atom": 0.47, "mean_states_per_eV_per_atom_in_ranges_from_the_fermi_level": {"−1.5 to 0 eV": 0.64, "−0.3 to 0 eV": 0.49, "0 to 0.3 eV": 0.56, "0 to 1.5 eV": 0.43}, "shares_at_the_fermi_level_percent": {"Si 3p": 27, "La 5d": 27, "Ni 3d": 23, "Rh 4d": 11, "La 4f": 3, "the rest": 8}, "states_at_the_fermi_level_per_eV_per_atom_of_its_element": {"La 5d": 0.65, "La 4f": 0.07, "Ni 3d": 0.37, "Rh 4d": 0.5, "Si 3p": 0.32}}, "structure": {"cell": {"a": 4.072, "c": 9.882}, "sites": [["La", "2g", 0, 0.5, 0.2587], ["Ni", "1a", 0, 0, 0], ["Ni", "2g", 0, 0.5, 0.6199], ["Rh", "1b", 0.5, 0.5, 0], ["Si", "1c", 0.5, 0.5, 0.5], ["Si", "1d", 0, 0, 0.5], ["Si", "2g", 0, 0.5, 0.8709]], "relaxed_in": "r²SCAN", "starting_structure": "a calculated one from the Alexandria database"}, "ground_state": {"method": "r²SCAN", "program": "our DFT code", "energy_above_hull_meV_per_atom": 17, "magnetic_order": "antiferromagnetic", "kind_of_order_is_decided_in_this_method": false}, "notes_on_the_results": {"notes": ["Within 1.5 eV of the Fermi level the density of states, per eV and atom and averaged over about 0.1 eV, is highest (0.86) at the lower end of that range. Within 1.5 eV of the Fermi level it is lowest (0.33) at the upper end of that range.", "The remaining notes are on the crystal's structure and ground state.", "The magnetic order is undecided, since the lowest states are too close to rank with confidence. DFT often gives a metal weak moments that the real one lacks, so this one's may not be real."]}, "run_times": {"this_property": ["Our DFT code, r²SCAN single point with density of states (20 atoms, 7×7×7 k-mesh, 12×12×12 k-mesh for the density of states, spin-polarised): 4.1 min on 16 vCPUs (AMD EPYC)."]}}